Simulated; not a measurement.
{"formula": "K3LiU3S8", "space_group": "R-3m", "property": "magnetic ordering temperature, exchange couplings and magnons", "method": {"name": "r²SCAN+rVV10 fit to collinear orders' energies, with a classical Monte Carlo", "program": "The DFT code and UppASD 6.0.2", "known_error": "Our tests had too few crystals with such spins to give its error."}, "notes": ["These values belong to the calculated collinear order, which may well not be the real one, and another order would have others.", "The couplings are from the energies of collinear orders, with the relaxed crystal held. 11 runs were made, in cells of up to 30 atoms. The k-meshes have 24 to 64 points.", "The Curie–Weiss temperature is much rougher than an ordering temperature, and can have the wrong sign where couplings compete.", "With the same couplings, quantum spins S would have mean-field and Curie–Weiss temperatures (S + 1)/S times as large as these classical ones.", "The remaining notes are on the crystal's structure and ground state.", "A partly filled 5f shell has several states in r²SCAN, and a calculation can end in one that is up to 0.1 eV per atom above the lowest, with another gap and another ranking of the magnetic orders.", "The ground state's moments on uranium are the spins alone, without the orbital moments that spin–orbit coupling brings. The real moments on uranium, and their order, may be quite different, or they may vanish.", "r²SCAN puts the filled 5f levels of uranium too high and the empty ones too low, so the real gap may be much wider than r²SCAN's.", "r²SCAN+rVV10 can choose the wrong magnetic order, or give one to a crystal that really has none."], "caution": "Some of these results are doubtful; see the notes after them.", "structure": {"cell": {"a": 8.027, "c": 21.756}, "sites": [["K", "9d", 0.5, 0, 0.5], ["Li", "3a", 0, 0, 0], ["U", "9e", 0.5, 0, 0], ["S", "6c", 0, 0, 0.2642], ["S", "18h", 0.1609, 0.8391, 0.6013]], "relaxed_in": "r²SCAN+rVV10", "starting_structure": "a calculated one from the Alexandria database"}, "values": {"curie_temperature_K": null}, "ground_state": {"method": "r²SCAN+rVV10", "program": "dft", "energy_above_hull_meV_per_atom": 33, "magnetic_order": "ferromagnetic", "kind_of_order_is_decided_in_this_method": false}, "notes_on_the_results": {"notes": ["Because of the f moments of U, none of the figures below is given as a value.", "They are fitted to E = −Σ J e·e over pairs of unit vectors, so a positive J favours parallel spins. There are 5 couplings, out to 8.0 Å, which take in those of longer bonds. Of the couplings, 3 are too small to tell from none, and taken as none. The fit misses the energies by 0.65 meV per spin, where those energies span 44 meV per spin. So large a misfit could hide weak couplings that matter, so the results are rough. The spins are U 2.0 μB, by the orders' net moments. Spin–orbit coupling is left out, and the functional describes the f moments of U badly, so what follows may be far from the truth.", "The chief couplings in meV, each with the first atom's number of such neighbours: U–U +15.4 (4 at 4.01 Å), +0.8 (4 at 6.95 Å).", "All of one atom's couplings add up to: U +64.9 meV.", "In the model this order is stable against every small turn, so no spiral, canting or other order lies lower.", "In a classical Monte Carlo (UppASD) it orders at 104 K, against 251 K in mean field. In one direction its order has next to no stiffness, since its layers or chains are hardly coupled or since couplings cancel, and a lone layer or chain of such spins never quite orders. So the Monte Carlo's figure is only an estimate: the temperature at which the order spreads across the finite sample that was simulated, or across one of its layers. Whether and where the real crystal orders would depend on its anisotropy and on quantum fluctuations, which are left out. The Curie–Weiss temperature is +251 K for these classical spins.", "Magnons, by UppASD's linear spin-wave theory without anisotropy: their band is 97 meV wide, and some spins twist almost freely, at least in one direction, so no stiffness is given for the long waves.", "The remaining notes are on the crystal's structure and ground state.", "The magnetic order is undecided, since the lowest states are too close to rank with confidence."]}, "run_times": {"this_property": ["r²SCAN+rVV10 single point, 11 runs (spin-polarised): from 20 s (30 atoms, 32 k-points) to 1.8 min (30 atoms, 24 k-points) on 16 vCPUs, summing to 8.8 min.", "UppASD, classical Heisenberg Monte Carlo temperature scan with the model's ground state and spin waves (3 spins and 12 couplings per cell, supercells of some thousands of spins): 58 s on 16 vCPUs (AMD EPYC).", "Together these used 2.6 vCPU-hours."]}}